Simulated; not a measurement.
{"material": "amorphous SiO₂/largely crystalline HfO₂ with an oxide layer of 50% Lu and 50% Yb", "family": "dipole layers between amorphous silica and largely crystalline hafnia", "design": {"dopant": "Lu", "codopant": "Yb", "share": 50}, "added_cations_1e14_per_cm2": {"Lu": 3.63, "Yb": 3.63}, "method": "Learned potentials made this structure. NEP89 quenched the two films, and PET-MAD relaxed them, and then, with every mass set to 25 u, melted the middle of the stack at 5000 K, held it at 3200 K for 4.5 ps, cooled it to 1400 K in 9 ps and then to 100 K, and relaxed it. r²SCAN in VASP at 420 eV (PAW, Γ point, dipole correction) then relaxed it for up to 12 steps, towards 0.12 eV/Å. Atoms tagged 0 stayed where the potentials put them, and those tagged 2 moved as one body. A threshold shift is the vacuum step of a blank, which is the same stack with a layer of HfO₂, less this stack's. The learned potential is poor for open 4f shells, so it melted Lu in place of Yb, and only the DFT relaxation tells the two apart. There Yb is trivalent, with its 4f electrons held in the core, so their levels are left out of the gap. Our DFT code has no PAW file of Eu, Gd or Yb with 4f in the core, so VASP calculated these cells. The undoped ones are our DFT code's.", "check_against_measurements": "This method missed its check: for six elements, differences between mean shifts were 0.32 V off, where 0.25 was allowed and predicting no change gives 0.44. That supports a large change's direction, and not its size. The other quantities are unchecked. No measured shift was compared for Lu. No measured shift was compared for Yb.", "limits": "There is no silicon channel, gate metal or fixed charge, and the layer was put at the interface by hand. The potentials have no explicit long-range electrostatics. PET-MAD's energies favour large dipoles more than r²SCAN's do, so it probably exaggerates differences between layers. The slab's free faces can set its gap. The melt's height is fixed by an assumed volume for each oxide, which the added thickness mostly repeats.", "note": "This is one small glass. Its step scatters from glass to glass by 0.6 to 1.2 V, depending on the layer, so only the mean of many is a prediction. A state's shares are of its weight inside VASP's PAW spheres, and another division would give other shares.", "zero_of_the_shifts": "The blank only adds HfO₂ to HfO₂, which should shift nothing, yet its vacuum step lies 0.26 ± 0.05 V from that of the stack with no layer, for an unknown cause. So the zero of these shifts is unsure by about that much, and those from the blank were mostly more negative than the measured ones.", "threshold_shift_of_all_cells_V": {"mean": -0.288, "standard_error": 0.083, "cells": 128, "mean_from_the_stack_with_no_layer": -0.023}, "r2SCAN": {"vacuum_step_hafnia_less_silica_eV": -1.701, "slab_gap_eV": 4.221, "highest_filled_state_shares": {"O": 0.91, "Si": 0.0, "Hf": 0.09, "Lu": 0.0, "Yb": 0.0}, "lowest_empty_state_shares": {"O": 0.1, "Si": 0.0, "Hf": 0.9, "Lu": 0.0, "Yb": 0.0}, "threshold_shift_V": 0.611, "largest_force_left_eV_per_angstrom": 0.115, "dopants": {"Lu": {"effective_coordination_number": 5.4, "oxygen_bond_angstrom": 2.19, "share_of_its_oxygens_on_Si": 0.67, "share_of_its_oxygens_on_Hf": 0.44}, "Yb": {"effective_coordination_number": 5.13, "oxygen_bond_angstrom": 2.172, "share_of_its_oxygens_on_Si": 0.24, "share_of_its_oxygens_on_Hf": 0.76}}, "Si_O_Si_bridges": 42, "oxygens_on_one_Si": 12, "O_O_bonds": 0}, "structure_from_the_learned_potentials": {"cell_angstrom": [10.5, 10.5, 29.0], "elements": "O O O Si O O Si Si O O O O O O Si O O Si Si O O O Si O O Si Si Si Si O O O Si Si O O O O O O O O O Si O Si O O O O O O Si Si Si O Si O Si O Si O O Si O Si Si O O O O O O O Hf Hf O O O Hf O O O Hf O Hf Hf O O O O Hf O Hf O O Hf O Hf O Hf O O Hf O Hf O O O O O O Hf O O O O Hf Hf Hf O O O O O Hf O Hf O O O Hf Hf Hf O O Hf O Hf O O O O O Lu Lu O O Yb O O Lu O O O O Yb Yb Yb O O O O Lu", "tags": "01010100010011000111100111110000001010000111001100110011100000001111001121211112211112222111111121111222212212222111221122211112121121122122112111111111111111111111", "positions_angstrom": [[1.491, 1.993, 9.106], [2.025, 3.978, 10.747], [9.067, 2.102, 5.6], [4.974, 0.258, 14.241], [9.126, 8.83, 7.758], [0.086, 5.183, 12.31], [10.117, 4.784, 8.482], [3.852, 3.66, 6.769], [1.049, 8.034, 7.825], [0.818, 3.02, 16.719], [8.272, 7.332, 5.758], [5.706, 0.946, 8.327], [7.344, 2.24, 9.901], [0.287, 10.258, 8.721], [5.2, 6.271, 7.384], [8.322, 10.027, 5.563], [3.523, 3.583, 8.33], [0.794, 0.696, 9.891], [1.35, 4.079, 12.225], [2.202, 4.938, 13.292], [9.114, 9.222, 11.992], [2.605, 4.09, 5.857], [10.39, 8.672, 8.761], [1.761, 10.24, 10.836], [8.523, 6.587, 11.471], [7.06, 3.475, 10.894], [8.609, 0.125, 11.331], [9.239, 5.123, 11.41], [1.323, 4.971, 6.232], [8.034, 4.657, 5.954], [4.728, 7.453, 6.378], [4.507, 6.543, 8.831], [7.152, 0.854, 9.078], [3.943, 8.838, 6.674], [2.695, 7.731, 10.424], [4.949, 4.838, 6.68], [9.947, 4.766, 10.028], [9.481, 3.463, 7.778], [6.614, 1.457, 5.882], [8.233, 0.871, 7.86], [0.058, 4.29, 5.492], [7.603, 10.203, 10.113], [8.368, 3.85, 11.877], [4.008, 7.969, 9.506], [1.112, 4.947, 7.86], [1.286, 8.006, 6.212], [9.978, 0.962, 10.847], [3.785, 2.146, 10.621], [4.82, 10.1, 6.247], [6.773, 6.34, 7.645], [8.019, 1.024, 12.485], [0.154, 8.135, 10.262], [9.26, 3.594, 6.161], [5.319, 1.043, 6.737], [2.742, 2.956, 9.645], [1.518, 8.31, 12.676], [4.56, 2.223, 12.068], [9.29, 6.03, 7.843], [9.034, 8.709, 6.134], [0.013, 8.662, 5.484], [8.076, 6.075, 6.761], [2.578, 8.879, 5.824], [1.52, 6.485, 5.735], [8.101, 0.973, 6.237], [6.204, 0.702, 15.156], [1.534, 8.624, 11.092], [8.51, 7.864, 12.604], [9.313, 7.383, 13.881], [3.565, 8.89, 8.253], [4.25, 2.17, 6.341], [5.234, 8.342, 10.429], [5.897, 3.076, 11.92], [6.754, 5.859, 22.81], [10.129, 5.324, 15.218], [4.042, 6.096, 22.909], [6.163, 4.587, 17.425], [3.532, 0.598, 14.948], [9.818, 8.631, 17.364], [2.263, 1.978, 18.538], [4.159, 2.194, 22.949], [8.066, 0.745, 22.951], [2.514, 6.02, 17.542], [9.598, 3.732, 18.605], [9.19, 9.481, 19.122], [4.739, 9.156, 14.124], [6.824, 7.787, 22.123], [1.26, 4.052, 21.34], [5.121, 7.809, 23.342], [10.34, 3.977, 22.929], [6.948, 2.801, 17.18], [0.421, 0.169, 19.621], [9.5, 4.036, 16.538], [5.557, 5.266, 15.597], [0.114, 10.007, 16.111], [8.14, 1.713, 20.626], [0.854, 8.102, 15.478], [9.417, 9.567, 22.744], [2.443, 7.461, 19.786], [3.758, 6.046, 19.209], [7.485, 10.187, 18.053], [0.197, 2.035, 18.686], [7.883, 8.545, 23.516], [8.169, 6.669, 20.978], [9.033, 5.596, 22.503], [5.55, 2.443, 21.516], [2.52, 3.893, 17.62], [2.573, 2.603, 21.867], [4.753, 5.883, 21.094], [4.782, 9.627, 17.817], [2.188, 5.509, 22.346], [2.837, 0.486, 23.108], [8.342, 9.5, 21.034], [6.244, 4.365, 21.361], [7.01, 4.722, 19.563], [3.199, 10.2, 20.73], [2.174, 4.552, 19.633], [10.116, 7.256, 22.989], [4.032, 9.423, 22.579], [6.312, 8.441, 17.774], [7.657, 1.066, 16.448], [4.49, 4.144, 23.424], [5.35, 0.504, 23.069], [7.878, 3.783, 22.408], [5.358, 6.673, 18.223], [10.423, 7.806, 19.695], [8.87, 5.892, 19.198], [9.677, 0.806, 17.504], [9.244, 2.288, 22.286], [4.404, 4.172, 18.383], [0.065, 0.839, 22.896], [1.814, 9.456, 17.39], [4.037, 4.948, 14.243], [6.686, 0.603, 21.443], [1.158, 7.548, 18.047], [3.33, 6.869, 14.624], [2.736, 7.837, 22.805], [1.546, 0.707, 21.376], [8.915, 10.422, 15.165], [1.152, 7.314, 21.597], [5.657, 9.258, 21.176], [0.251, 2.376, 20.763], [10.302, 5.488, 20.853], [0.694, 9.283, 21.712], [8.83, 2.556, 15.366], [2.61, 9.03, 14.452], [6.149, 6.606, 11.149], [5.203, 5.813, 12.861], [6.759, 4.848, 10.156], [3.144, 10.46, 18.619], [3.732, 2.996, 13.234], [10.302, 6.094, 17.692], [2.232, 2.22, 14.641], [0.992, 0.415, 14.55], [6.982, 7.95, 15.986], [7.949, 7.701, 18.748], [8.011, 5.431, 17.133], [9.014, 7.105, 16.058], [5.676, 7.34, 14.424], [9.582, 1.509, 13.714], [4.909, 0.773, 12.688], [0.843, 2.717, 12.944], [3.26, 3.711, 15.778], [6.927, 7.917, 12.798], [0.901, 6.53, 13.988]]}, "structure_after_r2SCAN": {"cell_angstrom": [10.5, 10.5, 29.0], "elements": "O O O Si O O Si Si O O O O O O Si O O Si Si O O O Si O O Si Si Si Si O O O Si Si O O O O O O O O O Si O Si O O O O O O Si Si Si O Si O Si O Si O O Si O Si Si O O O O O O O Hf Hf O O O Hf O O O Hf O Hf Hf O O O O Hf O Hf O O Hf O Hf O Hf O O Hf O Hf O O O O O O Hf O O O O Hf Hf Hf O O O O O Hf O Hf O O O Hf Hf Hf O O Hf O Hf O O O O O Lu Lu O O Yb O O Lu O O O O Yb Yb Yb O O O O Lu", "tags": "01010100010011000111100111110000001010000111001100110011100000001111001121211112211112222111111121111222212212222111221122211112121121122122112111111111111111111111", "positions_angstrom": [[1.491, 1.993, 9.106], [2.005, 4.052, 10.702], [9.067, 2.102, 5.6], [4.948, 0.413, 14.33], [9.126, 8.83, 7.758], [0.079, 5.31, 12.269], [10.117, 4.784, 8.482], [3.852, 3.66, 6.769], [1.049, 8.034, 7.825], [0.816, 3.22, 16.727], [8.272, 7.332, 5.758], [5.706, 0.946, 8.327], [7.347, 2.255, 9.893], [0.274, 10.264, 8.724], [5.2, 6.271, 7.384], [8.322, 10.027, 5.563], [3.523, 3.583, 8.33], [0.787, 0.711, 9.884], [1.356, 4.216, 12.187], [2.215, 5.114, 13.216], [9.116, 9.259, 11.986], [2.605, 4.09, 5.857], [10.39, 8.672, 8.761], [1.772, 10.271, 10.817], [8.486, 6.632, 11.449], [7.092, 3.48, 10.909], [8.608, 0.162, 11.335], [9.213, 5.169, 11.394], [1.323, 4.971, 6.232], [8.034, 4.657, 5.954], [4.728, 7.453, 6.378], [4.507, 6.543, 8.831], [7.152, 0.854, 9.078], [3.943, 8.838, 6.674], [2.695, 7.752, 10.434], [4.949, 4.838, 6.68], [9.915, 4.77, 10.022], [9.481, 3.463, 7.778], [6.614, 1.457, 5.882], [8.233, 0.871, 7.86], [0.058, 4.29, 5.492], [7.611, 10.215, 10.117], [8.404, 3.857, 11.903], [4.005, 7.974, 9.508], [1.112, 4.947, 7.86], [1.286, 8.006, 6.212], [9.982, 0.995, 10.857], [3.757, 2.208, 10.659], [4.82, 10.1, 6.247], [6.773, 6.34, 7.645], [8.007, 1.073, 12.474], [0.164, 8.157, 10.273], [9.26, 3.594, 6.161], [5.319, 1.043, 6.737], [2.725, 2.984, 9.646], [1.539, 8.406, 12.695], [4.542, 2.312, 12.099], [9.29, 6.03, 7.843], [9.034, 8.709, 6.134], [0.013, 8.662, 5.484], [8.076, 6.075, 6.761], [2.578, 8.879, 5.824], [1.52, 6.485, 5.735], [8.101, 0.973, 6.237], [6.188, 0.924, 15.194], [1.544, 8.665, 11.101], [8.479, 7.91, 12.576], [9.273, 7.415, 13.848], [3.565, 8.89, 8.253], [4.25, 2.17, 6.341], [5.244, 8.352, 10.413], [5.908, 3.11, 11.919], [6.775, 6.043, 22.737], [10.171, 5.468, 15.219], [4.063, 6.28, 22.837], [6.189, 4.779, 17.387], [3.502, 0.77, 15.015], [9.872, 8.814, 17.341], [2.278, 2.162, 18.504], [4.18, 2.378, 22.877], [8.087, 0.929, 22.879], [2.527, 6.205, 17.499], [9.595, 3.908, 18.57], [9.223, 9.648, 19.079], [4.742, 9.304, 14.282], [6.845, 7.971, 22.051], [1.281, 4.236, 21.268], [5.142, 7.993, 23.27], [10.361, 4.161, 22.856], [6.997, 3.009, 17.122], [0.454, 0.344, 19.533], [9.485, 4.193, 16.5], [5.538, 5.452, 15.583], [0.091, 10.182, 16.056], [8.168, 1.889, 20.561], [0.765, 8.266, 15.379], [9.438, 9.751, 22.672], [2.457, 7.634, 19.725], [3.79, 6.235, 19.147], [7.538, 10.358, 18.0], [0.208, 2.228, 18.63], [7.904, 8.729, 23.444], [8.19, 6.854, 20.906], [9.054, 5.78, 22.431], [5.57, 2.627, 21.444], [2.526, 4.087, 17.591], [2.594, 2.787, 21.795], [4.774, 6.068, 21.022], [4.829, 9.824, 17.8], [2.209, 5.693, 22.274], [2.858, 0.67, 23.036], [8.362, 9.684, 20.962], [6.265, 4.549, 21.289], [7.02, 4.916, 19.5], [3.215, 10.4, 20.65], [2.201, 4.741, 19.582], [10.137, 7.44, 22.917], [4.053, 9.607, 22.506], [6.352, 8.623, 17.725], [7.692, 1.254, 16.42], [4.511, 4.328, 23.351], [5.371, 0.688, 22.997], [7.898, 3.968, 22.335], [5.382, 6.879, 18.182], [10.443, 7.988, 19.655], [8.889, 6.068, 19.151], [9.711, 1.004, 17.428], [9.265, 2.472, 22.214], [4.42, 4.384, 18.325], [0.086, 1.023, 22.824], [1.88, 9.566, 17.236], [4.006, 5.1, 14.234], [6.707, 0.788, 21.371], [1.172, 7.716, 18.012], [3.308, 7.022, 14.608], [2.756, 8.021, 22.732], [1.567, 0.891, 21.303], [8.899, 10.579, 15.132], [1.173, 7.498, 21.525], [5.678, 9.442, 21.104], [0.278, 2.555, 20.702], [10.322, 5.664, 20.789], [0.715, 9.467, 21.64], [8.865, 2.706, 15.317], [2.609, 9.131, 14.529], [6.14, 6.629, 11.152], [5.199, 5.908, 12.865], [6.827, 4.879, 10.194], [3.134, 10.633, 18.522], [3.725, 3.131, 13.245], [10.319, 6.278, 17.672], [2.223, 2.371, 14.637], [0.969, 0.609, 14.527], [7.0, 8.11, 15.949], [7.984, 7.871, 18.666], [8.031, 5.605, 17.072], [9.04, 7.282, 16.034], [5.67, 7.467, 14.423], [9.59, 1.657, 13.648], [4.857, 0.869, 12.756], [0.862, 2.867, 12.941], [3.23, 3.88, 15.748], [6.896, 7.983, 12.764], [0.875, 6.653, 13.953]]}, "run_times": ["melt and quench of 2 cells with the learned potential PET-MAD, 64 runs (164 atoms): 2,031 to 5,452 s each on 4 vCPUs (AMD EPYC, Intel Xeon).", "r²SCAN relaxation in VASP, 128 runs (164 atoms): 2,058 to 8,592 s each on 16 vCPUs (AMD EPYC, Intel Xeon).", "HSE06 single point in VASP, 4 runs (164 atoms): 1,301 to 2,022 s each on 16 vCPUs (AMD EPYC, Intel Xeon)."]}